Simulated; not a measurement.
{"formula": "La2AuScTe5", "space_group": "Cmc2_1", "property": "refractive index and optical absorption", "method": {"name": "r²SCAN with spin–orbit coupling, by independent particles, with the shift that would give HSE06's gap without the coupling, and without excitons, local fields or phonons", "program": "dft"}, "notes": ["Optical spectrum by independent particles, in the DFT code with r²SCAN and spin–orbit coupling, on the structure that r²SCAN+rVV10 relaxed, without excitons, local fields or phonons. Each transition is smeared by 0.1 eV, which limits how well an onset is placed.", "The remaining notes are on the crystal's structure and ground state.", "The ground state's band edges weren't searched for again with spin–orbit coupling, so its gap with that may be too wide. The ground state's two gaps alone don't show whether spin–orbit coupling has inverted the bands.", "Without spin–orbit coupling, a narrow gap in r²SCAN+rVV10 of a compound of Sb, Te, Hg or Tl can be too wide as well as too narrow."], "caution": "Some of these results are doubtful; see the notes after them.", "values": {"refractive_index_at_589_nm": null, "onset_of_direct_absorption_at_1_per_μm_eV": null}, "structure": {"cell": {"a": 4.347, "b": 18.966, "c": 12.997}, "sites": [["La", "4a", 0, 0.115, 0], ["La", "4a", 0, 0.1242, 0.3813], ["Au", "4a", 0, 0.4252, 0.2371], ["Sc", "4a", 0, 0.1871, 0.6803], ["Te", "4a", 0, 0.042, 0.6249], ["Te", "4a", 0, 0.2898, 0.0283], ["Te", "4a", 0, 0.3007, 0.343], ["Te", "4a", 0, 0.3484, 0.6885], ["Te", "4a", 0, 0.499, 0.9164]], "relaxed_in": "r²SCAN+rVV10", "starting_structure": "a calculated one from the Alexandria database"}, "ground_state": {"method": "r²SCAN+rVV10", "program": "dft", "energy_above_hull_meV_per_atom": 37, "magnetic_order": "none"}, "notes_on_the_results": {"notes": ["Since the unshifted direct gap with the coupling is so narrow, none of the figures in these notes is given as a value.", "Every transition is moved up by 0.29 eV, which without the coupling would make the least direct gap 0.45 eV, as in HSE06. The coupling narrows r²SCAN's least direct gap by 0.03 eV, to 0.13 eV, which the shift makes 0.42 eV. It narrows r²SCAN's band gap by 0.03 eV, and the same change turns the 0.45 eV in HSE06 into 0.42 eV.", "Averaged over polarisations, absorption reaches 1 per μm (10⁴ cm⁻¹) at 0.78 eV, which is 0.36 eV above the band gap of 0.42 eV, and 10 per μm at 1.40 eV. At 589 nm (2.10 eV) it is 23 per μm. Direct absorption that is under 1 per μm, but can still matter in a thick piece, begins at the least direct gap of 0.42 eV.", "Some polarisation reaches 1 per μm at 0.66 eV, and at 0.93 eV all of them do, a spread of 0.27 eV. By axis, it is first reached at 0.66 eV along a, 0.93 eV along b and 0.87 eV along c.", "Up to 7 eV, the mean ε₂, smoothed by 0.1 eV, has a peak of 12 at 3.7 eV.", "With the ions held, the mean permittivity is 13.59 in the static limit, for a long-wave index of 3.69 and a birefringence of 0.188. At 589 nm the mean refractive index is 4.10 (4.05 along a, 4.19 along b and 4.06 along c), with a birefringence of 0.139. That photon's energy lies above the direct gap, so the index there is the real part of a complex one, and can change fast with the wavelength. The mean index doesn't rise from 656 nm to 486, where it is 3.97 and 3.66, so it has no Abbe number.", "Sunlight (AM1.5G) offers 66.8 mA/cm² above the band gap of 0.42 eV, of which a film 500 nm thick on a mirror, with no reflection at its front, absorbs 59.2. With only the radiative loss of a perfect absorber with that gap, the film's efficiency would be 9.3%.", "Without the coupling, by the same functional and shift, absorption would reach 1 per μm at 0.85 eV, which is 0.40 eV above its band gap of 0.45 eV; the spread between polarisations would be 0.25 eV; at 589 nm the absorption would be 20 per μm and the index 4.13; the film's efficiency would be 9.7%.", "The shift exceeds the unshifted direct gap with the coupling, so the strength of the absorption near the edge is uncertain. The coupling could be strong enough here to have inverted the bands, which this crystal's symmetry wouldn't show. If it has, this isn't an ordinary insulator's spectrum. With the coupling the unshifted direct gap is under 0.15 eV. In this sum one k-point at so narrow a gap stands for its whole cell of the mesh, or is missed, so the absorption near the edge and the permittivity can be out several times over. r²SCAN misplaces the f levels of La, so the transitions from or to them are unreliable."], "on_the_method": {"known_error": "Our tests don't cover a spectrum that fails its checks."}}, "run_times": {"this_property": ["r²SCAN single point, 2 runs (18 atoms): 29 s (20 k-points) and 60 s (80 k-points) on 4 vCPUs (AMD EPYC).", "r²SCAN single point with band energies, 2 runs (18 atoms, 80 k-points): 11 s (bands at 4 k-points) and 44 s (bands at 69 k-points) on 16 vCPUs (AMD EPYC).", "HSE06 single point (18 atoms, 48 k-points): 49 s on 32 vCPUs (AMD EPYC).", "HSE06 single point with band energies (18 atoms, 48 k-points, bands at 4 k-points): 86 s on 32 vCPUs (AMD EPYC).", "r²SCAN+SOC single point with band energies (18 atoms, 48 k-points, with a search for the band edges over many further k-points): 70 s on 16 vCPUs (AMD EPYC).", "r²SCAN+SOC ground state and band symmetries (18 atoms, 72 k-points): 10 min on 16 vCPUs (AMD EPYC).", "r²SCAN+SOC single point with independent-particle optics (18 atoms, 80 k-points, 640-point k-mesh for the optics, 568 bands): 21 min on 16 vCPUs (AMD EPYC).", "r²SCAN single point with independent-particle optics (18 atoms, 80 k-points, 640-point k-mesh for the optics, 284 bands): 3.4 min on 16 vCPUs (AMD EPYC).", "r²SCAN single point with independent-particle optics (18 atoms, 81 k-points, 284 bands, k·p interpolation between the k-points): 5.8 min on 4 vCPUs (AMD EPYC).", "Together these used 11 vCPU-hours."]}}